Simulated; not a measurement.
{"formula": "Zn4MnO5", "space_group": "Cm", "property": "relaxed structure and formation energy", "method": {"name": "r²SCAN+U (U = 1.7 eV on Mn)", "program": "dft", "known_error": "On oxides and halides with a U in our tests, it missed measured formation enthalpies by 0.03 eV per atom and volumes by 1% on average. Its competing phases and elements may have used any of our builds. Put on one zero, their energies agreed within 0.13 meV per atom in nine of ten, but about one magnetic run in fifty ended in another state."}, "notes": ["A learned potential took the relaxation's first steps, and DFT finished it. No distortion of lower symmetry was looked for, except any that an order of spins or orbitals brings, so the crystal may be unstable against one.", "The hull is built from a list of measured and predicted phases of these elements, in the same method. Most of those were relaxed by a learned potential and then loosely by DFT, which in a few left the potential's cell as it was.", "The energies of the metals with a U, and of O₂, F₂ and Cl₂, each have a shift that is fitted to measured formation enthalpies.", "A label such as Zn1 counts that element's sites, in the structure's order.", "The formation energy is relative to hcp Zn, Mn's fitted energy and O₂'s fitted energy.", "The relaxed crystal is itself among the listed phases, one from the Materials Project.", "Its gap is called direct or indirect in the zone of the magnetic cell, which is twice as large as the crystal's primitive cell and folds its bands.", "In our tests on oxides of divalent Mn or Ni, the gap in r²SCAN with a U was mostly too narrow, by up to 1.8 eV.", "r²SCAN+U can choose the wrong magnetic order, or give one to a crystal that really has none."], "values": {"formation_energy_eV_per_atom": -1.753, "energy_above_hull_meV_per_atom": 9, "band_gap_eV": 0.89, "gap_is_direct": true, "least_direct_gap_eV": 0.89, "density_g_per_cm3": 5.43, "volume_Å3_per_atom": 12.11, "magnetic_order": "antiferromagnetic", "kind_of_order_is_decided_in_this_method": true, "net_moment_μB_per_formula_unit": 0.0, "dimensions_of_bonding": 3, "is_polar": true, "nearest_neighbours_Å": {"Zn–O": 1.96, "Mn–O": 2.03}, "neighbours": {"Zn1, Zn2, Zn3, Zn4, Zn5, Zn6, Zn7 and Zn8": "4 O at 1.96 to 2.00 Å [ZnO₄ tetrahedron, angles 105 to 112°]", "Mn1 and Mn2": "4 O at 2.03 to 2.06 Å [MnO₄ tetrahedron]", "O1, O3, O6 and O9": "4 Zn at 1.97 to 2.00 Å", "O2, O4, O5 and O7": "3 Zn at 1.97 to 1.98 Å and 1 Mn at 2.05 to 2.06 Å", "O8 and O10": "2 Zn at 1.96 to 1.97 Å and 2 Mn at 2.03 Å"}, "shortest_distances_of_other_pairs_Å": {"Zn–Zn": 3.18, "Zn–Mn": 3.22, "Mn–Mn": 3.25}, "lowest_mixture_of_other_formulas": [{"formula": "ZnO", "space_group": "P6_3mc", "share_of_atoms": 0.8, "formation_energy_eV_per_atom": -1.71, "structure_is_from": "the Materials Project"}, {"formula": "MnO", "space_group": "Fm-3m", "share_of_atoms": 0.2, "formation_energy_eV_per_atom": -1.97, "structure_is_from": "the Materials Project"}], "energy_above_that_mixture_meV_per_atom": 9}, "structure": {"cell": {"a": 11.95, "b": 3.251, "c": 12.494, "beta": 93.35}, "sites": [["Zn", "2a", 0, 0, 0], ["Zn", "2a", 0.0651, 0, 0.3638], ["Zn", "2a", 0.2, 0, 0.5996], ["Zn", "2a", 0.3991, 0, 0.2001], ["Zn", "2a", 0.596, 0, 0.7975], ["Zn", "2a", 0.6638, 0, 0.1672], ["Zn", "2a", 0.7949, 0, 0.3957], ["Zn", "2a", 0.8639, 0, 0.766], ["Mn", "2a", 0.2653, 0, 0.9664], ["Mn", "2a", 0.4647, 0, 0.5628], ["O", "2a", 0.0153, 0, 0.8423], ["O", "2a", 0.1477, 0, 0.0792], ["O", "2a", 0.2153, 0, 0.4419], ["O", "2a", 0.3487, 0, 0.6773], ["O", "2a", 0.4217, 0, 0.0446], ["O", "2a", 0.5502, 0, 0.2752], ["O", "2a", 0.6203, 0, 0.6425], ["O", "2a", 0.7472, 0, 0.8698], ["O", "2a", 0.8162, 0, 0.2401], ["O", "2a", 0.9469, 0, 0.4662]], "relaxed_in": "r²SCAN+U (U = 1.7 eV on Mn)", "before_relaxation": {"source": "a calculated one from the Materials Project", "space_group": "P1", "cell": {"a": 3.31, "b": 6.289, "c": 12.68, "alpha": 93.18, "beta": 90.02, "gamma": 105.25}, "sites": [["Zn", "1a", 0, 0, 0], ["Zn", "1a", 0.0582, 0.1344, 0.3688], ["Zn", "1a", 0.2601, 0.53, 0.9658], ["Zn", "1a", 0.4667, 0.9311, 0.5668], ["Zn", "1a", 0.5956, 0.1977, 0.8031], ["Zn", "1a", 0.666, 0.332, 0.1664], ["Zn", "1a", 0.7906, 0.6002, 0.4011], ["Zn", "1a", 0.8695, 0.7372, 0.7699], ["Mn", "1a", 0.2048, 0.401, 0.6039], ["Mn", "1a", 0.3888, 0.8003, 0.2004], ["O", "1a", 0.0457, 0.0901, 0.5244], ["O", "1a", 0.1107, 0.2271, 0.8915], ["O", "1a", 0.2435, 0.4883, 0.1221], ["O", "1a", 0.3074, 0.6327, 0.4895], ["O", "1a", 0.449, 0.897, 0.7246], ["O", "1a", 0.5176, 0.0353, 0.0877], ["O", "1a", 0.6399, 0.2969, 0.3244], ["O", "1a", 0.7206, 0.4331, 0.7], ["O", "1a", 0.8435, 0.6959, 0.9261], ["O", "1a", 0.9052, 0.8325, 0.2965]]}}, "notes_on_the_results": {"notes": ["The crystal's relaxation began in space group P1 with 20 atoms in the primitive cell, and ended within 0.03 Å of the higher symmetry of space group Cm.", "Through its 4 O, each Zn shares corners with 8 to 11 Zn (Zn–O–Zn 106 to 113°) and 1 to 4 Mn. Through its 4 O, each Mn shares corners with 10 Zn and 2 Mn (Mn–O–Mn 107°).", "Another structure of this formula, one from the Materials Project in space group P3m1, lies 1 meV per atom below the crystal, which counts as a tie, and has nearly the same volume.", "Occupations of the d shells' natural orbitals, out of 1 for each spin, with U = 1.7 eV on Mn: Mn2, majority 1.00 × 2, 0.99 × 2, 0.98 and minority 0.09, 0.08 × 2, 0.04 × 2; Mn1, majority 1.00 × 2, 0.99 × 2, 0.98 and minority 0.09, 0.08 × 2, 0.04 × 2."]}, "run_times": {"relaxation_and_ground_state": ["The learned potential PET-OMat, first guess at the structure, which DFT may not use (20 atoms): 13 s on 4 vCPUs (AMD EPYC).", "r²SCAN+U single point, 22 runs (spin-polarised): from 15 s (20 atoms, 42 k-points) to 1.9 min (80 atoms, 30 k-points, light settings) on 16 vCPUs (AMD EPYC), summing to 14 min.", "r²SCAN+U search for the lowest filling of the orbitals (20 atoms, 18 k-points, spin-polarised, light settings): 53 s on 4 vCPUs (AMD EPYC).", "r²SCAN+U relaxation, 3 runs (spin-polarised): from 58 s (20 atoms, 180 k-points, 2 steps) to 84 s (20 atoms, 100 k-points, 7 steps) on 16 vCPUs (AMD EPYC), summing to 3.7 min.", "r²SCAN+U single point with band energies, 2 runs (40 atoms, 96 k-points, spin-polarised): 78 s (bands at 15 k-points) and 2.4 min (bands at 132 k-points) on 16 vCPUs (AMD EPYC).", "Together these used 5.9 vCPU-hours."]}}